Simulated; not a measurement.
{"formula": "Li3Cr2(PO4)2F2", "space_group": "P-1", "property": "orbital make-up of the electronic states", "method": {"name": "r²SCAN+U (U = 1 eV on Cr), with Löwdin's projections of the states", "program": "our DFT code", "known_error": "In our tests on eleven compounds of Cr to Ni, VASP's U, which acts on other orbitals than our DFT code's, gave the d states 1 to 9 points more of the valence edge, in one made the lowest empty state another band's, and moved the d states' centre up by up to 0.4 eV and the anion's p down by up to 0.6 in the five where those were compared, while another choice of orbitals often changes a share by 10 to 60% of itself."}, "notes": ["Our DFT code projects the states on free atoms' orbitals, made orthogonal by Löwdin's method, and our own script averages over energy, so counts and shares are approximate.", "A shell's centre is the mean energy of the middle 80% of its filled states, over all its element's atoms, and its marks are the means around their 10% and 90% points. Its count includes its share of the bonds, so a formally empty shell has one too.", "What a shell has below the lowest energy that is counted, as in the 2s bands of N, O and F, is left out, so its count can be short.", "Energies are from the valence-band top, and states are counted down to −12 eV. A shell may have gaps between its marks, so its centre is a mean and needn't be a level. Weight in a distant band can pull a mark far out, and the centre too.", "The U lowers the filled states of the shell that it acts on and raises the empty ones, so these figures depend on its size.", "The shares of the highest filled and the lowest empty state are means over any states that are degenerate with them. Those within 0.3 eV can differ, since a flatter band nearby can outweigh that state.", "The rest of the states lies in shells that aren't named, such as most elements' outer s, or in no orbital, as between the atoms. Most metals' empty p shells aren't projected on, so their neighbours' counts and shares take in part of that weight.", "The remaining notes are on the crystal's structure and ground state.", "In our tests on oxides, the gap in r²SCAN with a U missed measured ones by 0.5 eV on average, and was about as often too wide as too narrow.", "r²SCAN+U can choose the wrong magnetic order, or give one to a crystal that really has none."], "caution": "The crystal's structure or ground state is in some doubt; see the notes after the results.", "values": {"filled_shells": {"Cr 3d": {"electrons_per_atom": 4.2, "centre_eV": -3.2, "lower_mark_eV": -7.8, "upper_mark_eV": -0.6}, "P 3p": {"electrons_per_atom": 1.1, "centre_eV": -7.89, "lower_mark_eV": -8.8, "upper_mark_eV": -5.2}, "O 2p": {"electrons_per_atom": 5.1, "centre_eV": -5.62, "lower_mark_eV": -9.0, "upper_mark_eV": -3.4}, "F 2p": {"electrons_per_atom": 5.7, "centre_eV": -6.93, "lower_mark_eV": -8.0, "upper_mark_eV": -5.2}}, "shares_within_0.3_eV_of_the_valence_band_top_percent": {"Cr 3d": 82, "F 2p": 7, "O 2p": 4, "the rest": 7}, "shares_within_0.3_eV_of_the_conduction_band_bottom_percent": {"Cr 3d": 71, "O 2p": 11, "F 2p": 7, "P 3p": 1, "the rest": 10}, "shares_of_the_highest_filled_state_percent": {"Cr 3d": 81, "F 2p": 7, "O 2p": 5, "the rest": 6}, "shares_of_the_lowest_empty_state_percent": {"Cr 3d": 69, "O 2p": 14, "P 3p": 2, "F 2p": 1, "the rest": 14}, "other_spins_edge_below_the_valence_band_top_eV": 3.0, "other_spins_edge_above_the_conduction_band_bottom_eV": 0.78, "top_and_bottom_have_opposite_spins": false}, "structure": {"cell": {"a": 5.2, "b": 5.206, "c": 7.439, "alpha": 105.88, "beta": 107.12, "gamma": 97.45}, "sites": [["Li", "1a", 0, 0, 0], ["Li", "2i", 0.4156, 0.2604, 0.3518], ["Cr", "1c", 0, 0.5, 0], ["Cr", "1g", 0, 0.5, 0.5], ["P", "2i", 0.3644, 0.1752, 0.7386], ["O", "2i", 0.2046, 0.2467, 0.8823], ["O", "2i", 0.2532, 0.879, 0.598], ["O", "2i", 0.3287, 0.8097, 0.1459], ["O", "2i", 0.3502, 0.3733, 0.6153], ["F", "2i", 0.0879, 0.3327, 0.2044]], "relaxed_in": "r²SCAN+U (U = 1 eV on Cr)", "starting_structure": "a calculated one from the Materials Project"}, "ground_state": {"method": "r²SCAN+U", "program": "our DFT code", "energy_above_hull_meV_per_atom": 36, "magnetic_order": "ferromagnetic"}, "notes_on_the_results": {"notes": ["The remaining notes are on the crystal's structure and ground state.", "The electrons with a U may settle in several states, and this is the lowest that a search found in this cell."]}, "run_times": {"this_property": ["Our DFT code, r²SCAN+U single point with density of states (17 atoms, 100 k-points, 1,296-point k-mesh for the density of states, spin-polarised): 2.4 min on 16 vCPUs (Intel Xeon)."]}}